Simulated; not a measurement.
{"material": "I4/mcm Cr₅B₃(101) on P6₄22 TaSi₂(0001)", "family": "joints between two conductors", "design": {"substrate": "TaSi2", "film": "Cr5B3", "fit": 1}, "method": "One abrupt interface between two stoichiometric slabs in vacuum, at 0 K, with the film strained to the substrate. Indices are on the axes of each space group's standard setting. Each crystal was relaxed beforehand in r²SCAN+rVV10 in VASP. The learned potential PET-MAD ranked its faces and endings, and with D3 chose the arrangement, and but for magnetic metals and some other magnets set the film's thinning and inner displacements and each slab's far face, which DFT holds as they are. r²SCAN+rVV10 in our DFT code (PAW, 480 eV, dipole correction) relaxed up to 6 Å on each side of the interface, and the same atoms of each slab alone, for up to three pairs of endings. The values are those of the pair with the highest work of separation less the cost of its two cuts, which is the potential's less what the bare slabs gain in DFT.", "check_against_measurements": {"summary": "The works were compared with published values for 30 pairs. The 6 pairs of solid elements, whose values rest on estimated surface energies, were 0.27 J/m² off (root mean square), but the 24 of a metal on a carbide, nitride or boride, mostly measured as liquid drops and then raised by 28% (the median by which the solid metals' calculated surface energies exceed their liquids' measured surface tensions), were 1.3 J/m² too high on average, and their differences hardly beat predicting none (1.15 against 1.26 J/m²). The work functions of 41 faces, nearly all of elements, were 0.31 eV off, and 0.11 eV too low on average. Works between other compounds, and the distance, are unchecked. About a fifth of the library was added after this comparison: most of its magnets, ordered alloys and semimetals, every crystal of over 24 atoms, and those with Pr, Nd or a noble gas.", "properties": {"work of separation": {"bar": "missed, with an error in a change of 1.18 J/m², against a bar of 0.45 and 1.44 for predicting no change", "least_change_taken_as_resolved": "1.45 J/m²"}, "contact potential": {"bar": "missed, with an error in a change of 0.41 eV, against a bar of 0.30 and 0.82 for predicting no change", "least_change_taken_as_resolved": "0.45 eV"}}}, "warnings": ["Nothing tests how far the two crystals would react in time, or whether this interface could be grown. Other faces, endings or oxygen contents can give very different values."], "substrate": {"formula": "TaSi2", "space_group": "P6_422", "lattice_lengths_A": [4.767, 4.767, 6.553], "face": "(0001)", "cells_in_the_ending": 1, "outer_planes_before_relaxing": "TaSi₂, TaSi₂ at 2.2 Å", "on_the_relaxed_bare_face": "each element's outermost atom lies at a depth of 0.0 Å for Si and 0.2 Å for Ta", "bare_work_function_eV": 4.28}, "film": {"formula": "Cr5B3", "space_group": "I4/mcm", "lattice_lengths_A": [5.404, 5.404, 9.836], "face": "(101)", "cells_in_the_ending": 1, "outer_planes_before_relaxing": "Cr, B at 0.3 Å, Cr₃ at 0.9 Å, B at 1.4 Å", "on_the_relaxed_bare_face": "each element's outermost atom lies at a depth of 0.0 Å for Cr and 0.0 Å for B", "note": "The lattice lengths are the unstrained crystal's, and the bare levels the strained film's.", "bare_work_function_eV": 4.55}, "fit": "4 cells of Cr₅B₃(101) on 6 of TaSi₂(0001), with [1-3-1] along [11-20], in 118.1 Å² and 268 atoms; the film is strained by +1.6% and −4.1% in the plane and +0.7% along its normal", "values": {"work_of_separation_J_per_m2": 4.91, "shortest_distance_across_A": 2.08, "contact_potential_eV": 0.27}, "standard_errors": {"work_of_separation_J_per_m2": 0.1, "contact_potential_eV": 0.2, "shortest_distance_across_A": 0.06}, "definitions": {"work_of_separation_J_per_m2": "The energy to part the interface into two relaxed slabs, with the film still strained.", "shortest_distance_across_A": "The shortest distance between an atom of the substrate and one of the film.", "contact_potential_eV": "The film's work function less the substrate's, on the bare faces that join.", "standard_errors": "Rough allowances for tied endings, a field in a slab, charge in r²SCAN's bands or a semimetal's gap on the k-mesh. They aren't statistical, and leave out the method's own error."}, "search": ["the learned potential PET-MAD, with D3's dispersion, relaxed 30 placings of 3 pairs of endings, and has a work of separation of 4.91 J/m² for this one", "TaSi₂ ends, before relaxing and in one cell of its face, in TaSi₂, TaSi₂ at 2.2 Å", "Cr₅B₃ ends, before relaxing and in one cell of its face, in Cr, B at 0.3 Å, Cr₃ at 0.9 Å, B at 1.4 Å"], "other_endings": ["in the same DFT with Cr₅B₃ ending in B, Cr₃ at 0.6 Å, B at 1.1 Å, Cr at 1.4 Å, which ranks 0.14 J/m² behind: contact potential +0.66 eV and work of separation 4.78 J/m², with a bare work function of 4.94 eV for Cr₅B₃ and B–Si nearest across (its joined cell's furthest atom, of Si, moved 0.66 Å)", "in the same DFT with Cr₅B₃ ending in B, Cr at 0.3 Å, B at 0.6 Å, Cr₃ at 1.2 Å, which ranks 0.22 J/m² behind: contact potential +0.64 eV and work of separation 4.70 J/m², with a bare work function of 4.92 eV for Cr₅B₃ and B–Si nearest across (its joined cell's furthest atom, of Si, moved 0.84 Å)", "another pair of endings ties with the first, in this ranking or in the potential's alone, so its values could have come first"], "bonding": "shortest distance across 2.08 Å (B–Si, the film's atom first); contacts within 1.17 times their covalent radii and 0.7 Å of both atoms' shortest: B–Si 3.4 per nm² at 2.08–2.22 Å, Cr–Si 22.0 per nm² at 2.23–2.85 Å, B–Ta 4.2 per nm² at 2.26–2.57 Å, Cr–Ta 10.2 per nm² at 2.38–3.16 Å", "structure": {"cell_A": [[-9.534, 0.0, 0.0], [2.384, -12.386, 0.0], [0.0, 0.0, 38.4]], "symbols": "Ta Si Si Ta Si Si Ta Si Si Ta Si Si Ta Si Si Ta Si Si Ta Si Si Ta Si Si Ta Si Si Ta Si Si Ta Si Si Ta Si Si Ta Si Si Ta Si Si Ta Si Si Ta Si Si Ta Si Si Ta Si Si Ta Si Si Ta Si Si Ta Si Si Ta Si Si Ta Si Si Ta Si Si Ta Si Si Ta Si Si Ta Si Si Ta Si Si Ta Si Si Ta Si Si Ta Si Si Ta Si Si Ta Si Si Ta Si Si Ta Si Si Ta Si Si B Cr B Cr Cr Cr B Cr B Cr B Cr Cr Cr B Cr B Cr B Cr Cr Cr B Cr B Cr B Cr Cr Cr B Cr B Cr B Cr Cr Cr B Cr B Cr B Cr Cr Cr B Cr B Cr B Cr Cr Cr B Cr B Cr B Cr Cr Cr B Cr B Cr B Cr Cr Cr B Cr B Cr B Cr Cr Cr B Cr B Cr B Cr Cr Cr B Cr B Cr B Cr Cr Cr B Cr B Cr B Cr Cr Cr B Cr B Cr B Cr Cr Cr B Cr B Cr B Cr Cr Cr B Cr B Cr B Cr Cr Cr B Cr B Cr B Cr Cr Cr B Cr B Cr B Cr Cr Cr B Cr B Cr B Cr Cr Cr B Cr B Cr B Cr Cr Cr B Cr", "substrate_atoms": 108, "positions_from_the_learned_potential_A": [[-3.57, -6.19, 7.48], [-6.0, -4.85, 7.37], [-1.16, -7.53, 7.37], [-2.38, -8.26, 9.57], [-2.38, -5.44, 9.58], [-4.77, -6.95, 9.58], [-1.19, -6.19, 11.74], [-3.52, -4.79, 11.74], [-3.63, -7.59, 11.74], [-3.57, -6.19, 13.91], [-6.02, -4.78, 13.92], [-1.11, -7.59, 13.91], [-2.38, -8.26, 16.04], [-2.4, -5.46, 16.1], [-4.72, -6.98, 16.05], [-1.26, -6.1, 18.34], [-3.65, -4.77, 18.45], [-3.51, -7.53, 18.34], [-5.96, -2.06, 7.48], [-8.38, -0.73, 7.37], [-3.54, -3.4, 7.37], [-4.77, -4.13, 9.57], [-4.76, -1.31, 9.58], [-7.15, -2.82, 9.58], [-3.58, -2.06, 11.74], [-5.91, -0.66, 11.74], [-6.01, -3.46, 11.74], [-5.98, -2.07, 13.91], [-8.4, -0.66, 13.91], [-3.53, -3.48, 13.9], [-4.78, -4.12, 16.1], [-4.82, -1.25, 16.02], [-7.21, -2.78, 16.14], [-3.72, -2.09, 18.11], [-6.05, -0.57, 18.44], [-5.96, -3.29, 18.28], [-8.34, -6.19, 7.48], [-1.23, -4.85, 7.37], [-5.93, -7.53, 7.37], [-7.15, -8.26, 9.57], [-7.15, -5.44, 9.58], [-0.0, -6.95, 9.58], [-5.96, -6.19, 11.74], [-8.29, -4.79, 11.74], [1.14, -7.59, 11.74], [1.19, -6.19, 13.94], [-1.25, -4.79, 13.93], [-5.91, -7.6, 13.93], [-7.12, -8.24, 16.15], [-7.18, -5.41, 16.06], [0.0, -6.96, 16.16], [-5.88, -6.16, 18.14], [-8.46, -4.93, 18.31], [1.35, -7.56, 18.39], [-1.19, -2.06, 7.48], [-3.61, -0.73, 7.37], [-8.31, -3.4, 7.37], [-0.0, -4.13, 9.57], [0.0, -1.31, 9.58], [-2.38, -2.82, 9.58], [-8.34, -2.06, 11.74], [-1.14, -0.66, 11.74], [-1.24, -3.46, 11.74], [-1.19, -2.06, 13.93], [-3.64, -0.66, 13.9], [-8.29, -3.47, 13.92], [-0.01, -4.12, 16.12], [0.02, -1.32, 16.13], [-2.39, -2.81, 16.05], [-8.41, -2.15, 18.53], [-1.28, -0.73, 18.22], [-1.27, -3.4, 18.24], [-1.19, -10.32, 7.48], [-3.61, -8.98, 7.37], [1.22, -11.66, 7.37], [-0.0, -12.39, 9.57], [0.0, -9.57, 9.58], [-2.38, -11.08, 9.58], [1.19, -10.32, 11.74], [-1.14, -8.92, 11.74], [-1.24, -11.72, 11.74], [-1.18, -10.32, 13.92], [-3.64, -8.92, 13.91], [1.26, -11.73, 13.9], [0.0, -12.38, 16.04], [0.09, -9.61, 16.06], [-2.38, -11.07, 16.07], [1.23, -10.35, 18.32], [-1.04, -8.98, 18.09], [-1.2, -11.8, 18.33], [-5.96, -10.32, 7.48], [1.16, -8.98, 7.37], [-3.54, -11.66, 7.37], [-4.77, -12.39, 9.57], [-4.76, -9.57, 9.58], [-7.15, -11.08, 9.58], [-3.58, -10.32, 11.74], [-5.91, -8.92, 11.74], [-6.01, -11.72, 11.74], [-5.95, -10.33, 13.91], [1.17, -8.89, 13.92], [-3.53, -11.72, 13.91], [-7.16, -0.01, 16.08], [-4.78, -9.58, 16.09], [-7.14, -11.03, 16.09], [-3.46, -10.21, 18.2], [-5.66, -8.59, 18.97], [-6.1, -11.89, 18.2], [0.44, -12.29, 31.03], [-5.52, -0.97, 30.83], [-2.01, -3.14, 30.67], [-1.18, -11.33, 30.14], [-0.65, -1.65, 30.23], [-2.94, -1.28, 29.9], [-8.74, -0.24, 29.66], [1.27, -11.74, 29.2], [-4.69, -0.33, 28.93], [-6.84, -0.26, 28.58], [-1.62, -1.24, 28.3], [-9.14, -1.49, 27.87], [-3.4, -2.19, 27.72], [-0.66, -12.11, 27.59], [-1.0, -0.01, 27.16], [-5.36, -0.95, 26.87], [-0.96, -10.15, 26.55], [-1.54, -1.84, 26.22], [-3.48, -1.01, 25.92], [-6.85, -12.34, 25.47], [0.32, -11.96, 25.36], [-2.06, -11.57, 25.24], [-4.82, -1.24, 24.8], [-6.77, -0.4, 24.49], [-0.78, -1.38, 24.15], [-2.92, -1.28, 23.86], [-0.75, -11.5, 23.57], [1.31, -11.81, 23.12], [-4.89, -0.08, 23.01], [-8.69, -0.77, 22.81], [-6.65, -1.0, 22.41], [-1.42, -1.99, 22.07], [-3.63, -1.86, 21.91], [-0.58, -12.15, 21.58], [-2.53, -11.27, 21.21], [-5.29, -0.95, 20.79], [-7.67, -0.49, 20.54], [-0.47, -0.16, 20.41], [-0.86, -2.23, 19.93], [-2.75, -1.23, 20.11], [-0.76, -6.1, 31.03], [-4.33, -7.16, 30.83], [-0.82, -9.33, 30.67], [-2.37, -5.14, 30.14], [0.54, -7.85, 30.23], [-1.75, -7.47, 29.9], [-7.55, -6.43, 29.66], [0.07, -5.54, 29.2], [-3.5, -6.52, 28.93], [-5.65, -6.46, 28.58], [-0.43, -7.43, 28.3], [-7.95, -7.69, 27.87], [-2.21, -8.38, 27.72], [-1.85, -5.92, 27.59], [0.19, -6.2, 27.16], [-4.16, -7.14, 26.87], [-2.15, -3.96, 26.55], [-0.35, -8.03, 26.22], [-2.28, -7.2, 25.92], [-8.04, -6.15, 25.47], [-0.87, -5.76, 25.36], [-3.25, -5.37, 25.24], [-3.64, -7.42, 24.81], [-5.58, -6.58, 24.5], [0.39, -7.57, 24.14], [-1.75, -7.46, 23.87], [-1.93, -5.31, 23.51], [0.09, -5.61, 23.07], [-3.7, -6.25, 22.98], [-7.53, -6.93, 22.85], [-5.5, -7.17, 22.46], [-0.34, -8.2, 22.07], [-2.54, -7.95, 21.98], [-1.8, -5.96, 21.42], [-3.73, -5.1, 21.14], [-4.22, -7.14, 20.82], [-6.6, -6.73, 20.61], [0.58, -6.46, 20.46], [0.35, -8.62, 19.93], [-1.78, -7.93, 20.06], [-6.12, -3.0, 31.03], [-0.15, -4.06, 30.83], [-6.18, -6.24, 30.67], [-7.74, -2.04, 30.14], [-4.82, -4.75, 30.23], [-7.11, -4.37, 29.9], [-3.38, -3.33, 29.66], [-5.29, -2.45, 29.2], [-8.86, -3.42, 28.93], [-1.48, -3.36, 28.58], [-5.79, -4.33, 28.3], [-3.78, -4.59, 27.87], [-7.57, -5.28, 27.72], [-7.21, -2.83, 27.59], [-5.17, -3.11, 27.16], [0.01, -4.05, 26.87], [-7.51, -0.86, 26.55], [-5.71, -4.94, 26.22], [-7.65, -4.1, 25.92], [-3.87, -3.05, 25.47], [-6.24, -2.67, 25.36], [-8.61, -2.28, 25.24], [0.54, -4.33, 24.78], [-1.39, -3.49, 24.46], [-4.95, -4.47, 24.16], [-7.12, -4.37, 23.84], [-7.3, -2.23, 23.53], [-5.26, -2.51, 23.11], [0.48, -3.19, 22.92], [-3.31, -3.83, 22.82], [-1.3, -4.1, 22.32], [-5.65, -5.06, 22.13], [-7.83, -4.99, 21.81], [-7.15, -2.82, 21.45], [-9.05, -2.01, 21.0], [0.03, -4.09, 20.62], [-2.36, -3.72, 20.32], [-4.69, -3.25, 20.55], [-5.06, -5.3, 20.06], [-6.99, -4.43, 19.96], [-4.93, -9.2, 31.03], [1.04, -10.26, 30.83], [-7.37, -0.05, 30.67], [-6.55, -8.23, 30.14], [-3.63, -10.94, 30.23], [-5.92, -10.57, 29.9], [-2.19, -9.53, 29.66], [-4.1, -8.64, 29.2], [-7.67, -9.62, 28.93], [-0.28, -9.55, 28.58], [-4.6, -10.53, 28.3], [-2.58, -10.78, 27.87], [-6.38, -11.48, 27.72], [-6.02, -9.02, 27.59], [-3.98, -9.3, 27.16], [1.2, -10.24, 26.87], [-6.32, -7.06, 26.55], [-4.52, -11.13, 26.22], [-6.46, -10.3, 25.92], [-2.67, -9.25, 25.47], [-5.05, -8.86, 25.36], [-7.42, -8.47, 25.24], [1.73, -10.53, 24.81], [-0.21, -9.68, 24.5], [-3.76, -10.66, 24.18], [-5.92, -10.57, 23.86], [-6.13, -8.4, 23.57], [-4.1, -8.7, 23.15], [1.63, -9.34, 23.04], [-2.14, -9.98, 22.84], [-0.14, -10.28, 22.42], [-4.43, -11.26, 22.16], [-6.58, -11.19, 21.88], [-6.02, -8.99, 21.53], [1.57, -8.23, 21.16], [1.27, -10.28, 20.91], [-1.06, -10.21, 20.18], [-3.57, -9.44, 20.72], [-3.8, -11.49, 20.06], [-5.78, -10.6, 20.01]], "relaxed_positions_A": [[-3.57, -6.19, 7.48], [-6.0, -4.85, 7.37], [-1.16, -7.53, 7.37], [-2.38, -8.26, 9.57], [-2.38, -5.44, 9.58], [-4.77, -6.95, 9.58], [-1.19, -6.19, 11.74], [-3.52, -4.79, 11.74], [-3.63, -7.59, 11.74], [-3.57, -6.19, 13.92], [-6.02, -4.78, 13.93], [-1.12, -7.59, 13.92], [-2.38, -8.28, 16.07], [-2.39, -5.45, 16.13], [-4.74, -6.98, 16.08], [-1.25, -6.14, 18.36], [-3.64, -4.8, 18.47], [-3.56, -7.54, 18.4], [-5.96, -2.06, 7.48], [-8.38, -0.73, 7.37], [-3.54, -3.4, 7.37], [-4.77, -4.13, 9.57], [-4.76, -1.31, 9.58], [-7.15, -2.82, 9.58], [-3.58, -2.06, 11.74], [-5.91, -0.66, 11.74], [-6.01, -3.46, 11.74], [-5.98, -2.07, 13.94], [-8.4, -0.66, 13.93], [-3.54, -3.48, 13.92], [-4.78, -4.12, 16.12], [-4.8, -1.24, 16.06], [-7.21, -2.79, 16.18], [-3.71, -2.08, 18.16], [-6.0, -0.6, 18.47], [-5.96, -3.28, 18.34], [-8.34, -6.19, 7.48], [-1.23, -4.85, 7.37], [-5.93, -7.53, 7.37], [-7.15, -8.26, 9.57], [-7.15, -5.44, 9.58], [-0.0, -6.95, 9.58], [-5.96, -6.19, 11.74], [-8.29, -4.79, 11.74], [1.14, -7.59, 11.74], [1.19, -6.19, 13.95], [-1.26, -4.79, 13.94], [-5.91, -7.6, 13.93], [-7.12, -8.24, 16.15], [-7.16, -5.41, 16.1], [-0.03, -6.97, 16.16], [-5.91, -6.19, 18.2], [-8.47, -4.92, 18.39], [1.23, -7.56, 18.37], [-1.19, -2.06, 7.48], [-3.61, -0.73, 7.37], [-8.31, -3.4, 7.37], [-0.0, -4.13, 9.57], [0.0, -1.31, 9.58], [-2.38, -2.82, 9.58], [-8.34, -2.06, 11.74], [-1.14, -0.66, 11.74], [-1.24, -3.46, 11.74], [-1.2, -2.06, 13.94], [-3.64, -0.66, 13.91], [-8.3, -3.47, 13.94], [-0.02, -4.14, 16.14], [0.03, -1.33, 16.15], [-2.4, -2.83, 16.08], [-8.4, -2.14, 18.56], [-1.27, -0.73, 18.28], [-1.23, -3.43, 18.29], [-1.19, -10.32, 7.48], [-3.61, -8.98, 7.37], [1.22, -11.66, 7.37], [-0.0, -12.39, 9.57], [0.0, -9.57, 9.58], [-2.38, -11.08, 9.58], [1.19, -10.32, 11.74], [-1.14, -8.92, 11.74], [-1.24, -11.72, 11.74], [-1.18, -10.32, 13.92], [-3.65, -8.92, 13.93], [1.26, -11.73, 13.92], [-0.0, -12.38, 16.08], [0.07, -9.6, 16.1], [-2.36, -11.09, 16.1], [1.23, -10.34, 18.35], [-1.06, -9.0, 18.13], [-1.16, -11.77, 18.46], [-5.96, -10.32, 7.48], [1.16, -8.98, 7.37], [-3.54, -11.66, 7.37], [-4.77, -12.39, 9.57], [-4.76, -9.57, 9.58], [-7.15, -11.08, 9.58], [-3.58, -10.32, 11.74], [-5.91, -8.92, 11.74], [-6.01, -11.72, 11.74], [-5.95, -10.33, 13.93], [1.16, -8.9, 13.93], [-3.52, -11.72, 13.92], [-7.15, 0.02, 16.1], [-4.79, -9.56, 16.14], [-7.14, -11.04, 16.14], [-3.47, -10.25, 18.23], [-5.78, -8.73, 18.79], [-6.06, -11.87, 18.26], [0.46, -12.33, 31.11], [-5.49, -1.01, 30.91], [-1.99, -3.18, 30.75], [-1.16, -11.37, 30.22], [-0.63, -1.69, 30.31], [-2.92, -1.32, 29.98], [-8.72, -0.28, 29.74], [1.29, -11.78, 29.29], [-4.67, -0.37, 29.01], [-6.82, -0.3, 28.66], [-1.6, -1.28, 28.38], [-9.12, -1.53, 27.96], [-3.37, -2.23, 27.8], [-0.64, -12.15, 27.68], [-0.98, -0.05, 27.24], [-5.33, -0.99, 26.95], [-0.94, -10.19, 26.63], [-1.52, -1.88, 26.3], [-3.45, -1.05, 26.0], [-6.82, -12.38, 25.55], [0.34, -11.99, 25.44], [-2.04, -11.61, 25.32], [-4.8, -1.27, 24.87], [-6.74, -0.43, 24.56], [-0.77, -1.41, 24.21], [-2.91, -1.31, 23.94], [-0.72, -11.53, 23.62], [1.31, -11.82, 23.18], [-4.86, -0.1, 23.05], [-8.67, -0.79, 22.89], [-6.65, -1.03, 22.48], [-1.4, -2.03, 22.14], [-3.62, -1.89, 21.99], [-0.57, -12.14, 21.58], [-2.51, -11.28, 21.22], [-5.29, -0.99, 20.88], [-7.65, -0.52, 20.6], [-0.48, -0.19, 20.47], [-0.85, -2.24, 19.98], [-2.73, -1.28, 20.18], [-0.73, -6.14, 31.11], [-4.3, -7.2, 30.91], [-0.8, -9.37, 30.75], [-2.35, -5.18, 30.22], [0.56, -7.89, 30.31], [-1.73, -7.51, 29.98], [-7.53, -6.47, 29.74], [0.1, -5.58, 29.29], [-3.48, -6.56, 29.01], [-5.63, -6.5, 28.66], [-0.41, -7.47, 28.38], [-7.93, -7.73, 27.96], [-2.18, -8.42, 27.8], [-1.83, -5.96, 27.68], [0.21, -6.24, 27.24], [-4.14, -7.18, 26.95], [-2.13, -4.0, 26.63], [-0.32, -8.07, 26.3], [-2.26, -7.24, 26.0], [-8.01, -6.19, 25.55], [-0.85, -5.8, 25.44], [-3.23, -5.41, 25.32], [-3.61, -7.45, 24.88], [-5.55, -6.61, 24.57], [0.41, -7.6, 24.22], [-1.73, -7.49, 23.94], [-1.91, -5.35, 23.58], [0.11, -5.62, 23.15], [-3.69, -6.28, 23.04], [-7.51, -6.96, 22.93], [-5.5, -7.2, 22.51], [-0.32, -8.21, 22.13], [-2.51, -7.98, 22.04], [-1.78, -5.97, 21.47], [-3.71, -5.12, 21.16], [-4.21, -7.16, 20.9], [-6.57, -6.76, 20.65], [0.63, -6.47, 20.52], [0.41, -8.6, 19.97], [-1.75, -7.92, 20.11], [-6.1, -3.04, 31.11], [-0.13, -4.1, 30.91], [-6.16, -6.28, 30.75], [-7.71, -2.08, 30.22], [-4.8, -4.79, 30.31], [-7.09, -4.41, 29.98], [-3.36, -3.37, 29.74], [-5.27, -2.49, 29.29], [-8.84, -3.46, 29.01], [-1.45, -3.4, 28.66], [-5.77, -4.37, 28.38], [-3.75, -4.63, 27.96], [-7.55, -5.32, 27.8], [-7.19, -2.86, 27.68], [-5.15, -3.15, 27.24], [0.03, -4.08, 26.95], [-7.49, -0.9, 26.63], [-5.69, -4.98, 26.3], [-7.63, -4.14, 26.0], [-3.84, -3.09, 25.55], [-6.21, -2.7, 25.44], [-8.59, -2.32, 25.32], [0.56, -4.36, 24.86], [-1.37, -3.53, 24.53], [-4.93, -4.49, 24.23], [-7.1, -4.41, 23.91], [-7.29, -2.26, 23.61], [-5.25, -2.53, 23.19], [0.49, -3.22, 22.98], [-3.28, -3.87, 22.87], [-1.29, -4.14, 22.37], [-5.62, -5.08, 22.18], [-7.81, -5.02, 21.86], [-7.15, -2.84, 21.51], [-9.05, -2.03, 21.04], [0.04, -4.09, 20.66], [-2.34, -3.74, 20.37], [-4.67, -3.26, 20.64], [-5.06, -5.31, 20.1], [-6.97, -4.42, 20.02], [-4.9, -9.23, 31.11], [1.06, -10.3, 30.91], [-7.35, -0.08, 30.75], [-6.52, -8.27, 30.22], [-3.61, -10.98, 30.31], [-5.9, -10.61, 29.98], [-2.17, -9.57, 29.74], [-4.08, -8.68, 29.29], [-7.65, -9.66, 29.01], [-0.26, -9.59, 28.66], [-4.58, -10.57, 28.38], [-2.56, -10.82, 27.96], [-6.35, -11.51, 27.8], [-6.0, -9.06, 27.68], [-3.96, -9.34, 27.24], [1.22, -10.28, 26.95], [-6.3, -7.09, 26.63], [-4.49, -11.17, 26.3], [-6.43, -10.33, 26.0], [-2.65, -9.29, 25.55], [-5.02, -8.9, 25.44], [-7.4, -8.51, 25.32], [1.75, -10.56, 24.88], [-0.18, -9.71, 24.57], [-3.75, -10.69, 24.25], [-5.9, -10.61, 23.94], [-6.11, -8.45, 23.63], [-4.08, -8.72, 23.23], [1.65, -9.37, 23.09], [-2.12, -10.02, 22.91], [-0.13, -10.3, 22.46], [-4.39, -11.28, 22.21], [-6.56, -11.23, 21.93], [-5.99, -9.02, 21.57], [1.61, -8.24, 21.22], [1.29, -10.28, 20.97], [-1.05, -10.14, 20.26], [-3.56, -9.46, 20.8], [-3.8, -11.51, 20.1], [-5.76, -10.61, 20.08]], "largest_force_eV_per_A": 0.035}, "run_times": ["structure search with the learned potential PET-MAD and D3 (268 atoms): 789 s on 16 vCPUs (AMD EPYC).", "r²SCAN+rVV10 relaxation of a slab in our DFT code, 7 runs (108 to 268 atoms): 217 to 2,450 s each on 16 vCPUs (AMD EPYC, Intel Xeon).", "r²SCAN+rVV10 single point of a slab in our DFT code, 3 runs (268 atoms): 453 to 763 s each on 60 vCPUs (AMD EPYC).", "r²SCAN+rVV10 single point of a slab in our DFT code, 4 runs (108 to 160 atoms): 90 to 355 s each on 16 vCPUs (AMD EPYC)."]}